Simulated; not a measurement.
{"formula": "Cs2AgPu3O12", "space_group": "R-3m", "property": "magnetic ground state among collinear orders", "method": {"name": "r²SCAN", "program": "dft", "known_error": "On compounds of Ce, Yb and the actinides in our tests, it told rightly whether a magnet has a net moment or is an antiferromagnet in 29 of 41, and gave moments to 30 of 43 that have no magnetic order."}, "notes": ["The moments are spins alone, and a site's is that within a sphere whose radius is about 0.4 of its atom's shortest bond.", "A label such as O1 counts that element's sites, in the structure's order.", "The values with spin–orbit coupling rest on a further run, with no atom moved and the spins started along c. All the others leave it out. A small change in an actinide's spin doesn't show that the coupling matters little.", "A partly filled 5f shell has several states in r²SCAN, and a calculation can end in one that is up to 0.1 eV per atom above the lowest, with another gap and another ranking of the magnetic orders.", "The moments on plutonium are the spins alone, without the orbital moment, which opposes the spin and is usually as large or larger. The real moments on plutonium, and their order, may be quite different, or they may vanish.", "r²SCAN puts the filled 5f levels of plutonium too high and the empty ones too low, so the real gap may be much wider than r²SCAN's, as it was by 1.5 to 2 eV in our tests of three dioxides.", "With spin–orbit coupling a gap in r²SCAN is usually too narrow, so it needn't be nearer the real one than the gap without."], "caution": "Some of these results are doubtful; see the notes after them.", "values": {"magnetic_order": "ferrimagnetic", "kind_of_order_is_decided_in_this_method": false, "net_moment_μB_per_formula_unit": 1.0, "magnetisation_T": 0.036, "site_moments_μB": {"Pu": [1.01, -1.04], "O1": [-0.01, -0.08], "O2": [0.04, -0.05]}, "with_spin_orbit": {"sizes_of_spin_moments_μB": {"Pu": 0.97}, "net_spin_moment_μB_per_formula_unit": 0.97}, "without_it_on_the_same_k_points": {"sizes_of_spin_moments_μB": {"Pu": 1.02}, "net_spin_moment_μB_per_formula_unit": 1.0}, "list_of_orders": [{"order": "the ground state's order (spins opposed in 2/3 of the Pu–Pu pairs at 3.98 Å, 2/3 at 6.36 Å and 2/3 at 6.90 Å)", "energy_meV_per_magnetic_atom": -9.6}, {"order": "spins opposed in 2/3 of the Pu–Pu pairs at 3.98 Å, 1/3 at 6.36 Å and 2/3 at 6.90 Å", "energy_meV_per_magnetic_atom": -9.5}, {"order": "spins opposed in 2/3 of the Pu–Pu pairs at 3.98 Å, 2/3 at 6.36 Å and 1/3 at 6.90 Å", "energy_meV_per_magnetic_atom": -9.3}, {"order": "spins opposed in 2/3 of the Pu–Pu pairs at 3.98 Å, 1/3 at 6.36 Å and 1/3 at 6.90 Å", "energy_meV_per_magnetic_atom": -9.2}, {"order": "parallel spins", "energy_meV_per_magnetic_atom": 0}]}, "structure": {"cell": {"a": 7.966, "c": 17.798}, "sites": [["Cs", "6c", 0, 0, 0.3841], ["Ag", "3a", 0, 0, 0], ["Pu", "9d", 0.5, 0, 0.5], ["O", "18h", 0.128, 0.872, 0.178], ["O", "18h", 0.1499, 0.8501, 0.9346]], "relaxed_in": "r²SCAN", "starting_structure": "a calculated one from the Alexandria database"}, "ground_state": {"method": "r²SCAN", "program": "dft", "energy_above_hull_meV_per_atom": 29}, "notes_on_the_results": {"notes": ["By their coarse meshes of k-points, the list's energies can be several meV off.", "The magnetic order is undecided, since the lowest states are too close to rank with confidence. One of them has opposed spins and no net moment, and the values are for another. Spins are opposed in 2/3 of the Pu–Pu pairs at 3.98 Å. The pairs that O bridges at over 140° are Pu–O–Pu at 3.98 Å (144°), 2/3 opposed.", "This is the lowest state found from seven collinear starts. The list's distances and energies, per Pu, are from rougher runs with fewer k-points, on the structure relaxed from parallel spins. With the full k-points, and relaxed only where that promised a gain, this state lies 9.6 meV per Pu below parallel spins. Relaxing this order promised next to no gain, so its structure is the one to which the parallel start relaxed. The list leaves out further states, from −0.3 up."]}}